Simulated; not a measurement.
{"formula": "La2CoNi3Sb4", "space_group": "P-4m2", "property": "relaxed structure and formation energy", "method": {"name": "r²SCAN", "program": "dft", "known_error": "On magnetic metals in our tests, it missed measured formation enthalpies by 0.08 eV per atom and volumes by 2% on average. Its competing phases and elements may have used any of our builds. Put on one zero, their energies agreed within 0.13 meV per atom in nine of ten, but about one magnetic run in fifty ended in another state."}, "notes": ["A learned potential took the relaxation's first steps, and DFT finished it. No distortion of lower symmetry was looked for, except any that an order of spins or orbitals brings, so the crystal may be unstable against one.", "The values with spin–orbit coupling rest on a further run, with no atom moved and the spins started along c. All the others leave it out.", "The hull is built from a list of measured and predicted phases of these elements, in the same method. Most of those were relaxed by a learned potential and then loosely by DFT, which in a few left the potential's cell as it was.", "In our tests the cohesive energies of 22 transition metals missed by 0.4 eV per atom on average, and a compound carries its elements' errors in proportion.", "The states at the Fermi level are averaged over about 0.1 eV.", "A label such as Ni1 counts that element's sites, in the structure's order.", "Our list of phases has no other structure of this formula, so none was compared.", "r²SCAN puts the magnetic metals Cr, Fe and Co too low in energy beside many of their compounds, so one that has been made can seem unstable, most of all where that element is among its competing phases. In our tests, the formation energies of CoSb, Co₂P, Zr₂Co, HfCo₂, FeGe, FeSi and Cr₃Si lay about 0.1 to 0.2 eV per atom above measured ones, but those of Pt's alloys with Cr or Fe (CrPt₃, FePt, FePt₃ and Fe₃Pt) lay about as far below.", "r²SCAN can give a metal moments that are too large, or that the real one lacks, and can choose the wrong order."], "caution": "Some of these results are doubtful; see the notes after them.", "values": {"formation_energy_eV_per_atom": -0.697, "energy_above_hull_meV_per_atom": 32, "cohesive_energy_eV_per_atom": 4.37, "band_gap_eV": 0.0, "states_at_fermi_level_per_eV_per_atom": 0.32, "unenhanced_sommerfeld_coefficient_mJ_per_K2_per_mol_of_atoms": 0.75, "density_g_per_cm3": 8.15, "volume_Å3_per_atom": 20.37, "magnetic_order": "antiferromagnetic", "kind_of_order_is_decided_in_this_method": false, "net_moment_μB_per_formula_unit": 0.0, "formation_energy_with_spin_orbit_eV_per_atom": -0.694, "band_gap_with_spin_orbit_eV": 0.0, "states_at_fermi_level_with_spin_orbit_per_eV_per_atom": 0.32, "dimensions_of_bonding": 3, "is_polar": false, "nearest_neighbours_Å": {"Ni–Sb": 2.53, "Co–Sb": 2.6, "La–Co": 3.3}, "neighbours": {"La": "2 Co at 3.30 Å, 6 Ni (2 at 3.30 and 4 at 3.48 Å) and 8 Sb (4 at 3.37 and 4 at 3.45 Å) [1 more Sb at 3.73 Å]", "Co": "4 Sb at 2.60 Å, 4 Ni at 3.18 Å and 4 La at 3.30 Å", "Ni1": "4 Sb at 2.60 Å, 4 Co at 3.18 Å and 4 La at 3.30 Å", "Ni2": "5 Sb (1 at 2.53 and 4 at 2.55 Å) and 4 La at 3.48 Å", "Sb1 and Sb2": "4 Ni at 2.55 Å, 4 Sb at 3.18 Å and 4 La at 3.45 Å", "Sb3": "3 Ni (1 at 2.53 and 2 at 2.60 Å), 2 Co at 2.60 Å and 4 La at 3.37 Å [1 more La at 3.73 Å]"}, "shortest_distances_of_other_pairs_Å": {"Ni–Ni": 3.98}, "lowest_mixture_of_other_formulas": [{"formula": "LaNi2Sb2", "space_group": "P4/nmm", "share_of_atoms": 0.5, "formation_energy_eV_per_atom": -0.742, "structure_is_by_analogy": true}, {"formula": "LaSb", "space_group": "Fm-3m", "share_of_atoms": 0.2, "formation_energy_eV_per_atom": -1.534, "structure_is_from": "the Materials Project"}, {"formula": "NiSb", "space_group": "P6_3/mmc", "share_of_atoms": 0.2, "formation_energy_eV_per_atom": -0.255, "structure_is_from": "the Materials Project"}, {"formula": "Co", "share_of_atoms": 0.1}], "energy_above_that_mixture_meV_per_atom": 32}, "structure": {"cell": {"a": 4.493, "c": 10.088}, "sites": [["La", "2g", 0, 0.5, 0.24], ["Co", "1a", 0, 0, 0], ["Ni", "1b", 0.5, 0.5, 0], ["Ni", "2g", 0, 0.5, 0.6192], ["Sb", "1c", 0.5, 0.5, 0.5], ["Sb", "1d", 0, 0, 0.5], ["Sb", "2g", 0, 0.5, 0.8702]], "relaxed_in": "r²SCAN", "before_relaxation": {"source": "a calculated one from the Alexandria database", "space_group": "P-4m2", "cell": {"a": 4.507, "c": 10.102}, "sites": [["La", "2g", 0, 0.5, 0.2398], ["Co", "1a", 0, 0, 0], ["Ni", "1b", 0.5, 0.5, 0], ["Ni", "2g", 0, 0.5, 0.6224], ["Sb", "1c", 0.5, 0.5, 0.5], ["Sb", "1d", 0, 0, 0.5], ["Sb", "2g", 0, 0.5, 0.8732]]}}, "notes_on_the_results": {"notes": ["The formation energy is relative to double hcp La, ferromagnetic fcc Co (lower in r²SCAN than its usual form), ferromagnetic fcc Ni and rhombohedral Sb.", "The magnetic order is undecided, since the lowest states are too close to rank with confidence."]}, "run_times": {"relaxation_and_ground_state": ["The learned potential PET-OMat, first guess at the structure, which DFT may not use (10 atoms): 8 s on 4 vCPUs (Intel Xeon).", "r²SCAN single point, 6 runs (10 atoms): from 19 s (192 k-points, light settings) to 38 s (256 k-points, spin-polarised, light settings) on 4 vCPUs (AMD EPYC), summing to 2.9 min.", "r²SCAN single point, 10 runs (spin-polarised): from 17 s (20 atoms, 98 k-points, light settings) to 73 s (40 atoms, 48 k-points, light settings) on 16 vCPUs (AMD EPYC), summing to 5.9 min.", "r²SCAN relaxation, 3 runs (spin-polarised): from 28 s (10 atoms, 196 k-points, 6 steps) to 1.9 min (20 atoms, 256 k-points, 5 steps) on 16 vCPUs (AMD EPYC), summing to 2.9 min.", "r²SCAN single point with band energies (20 atoms, 256 k-points, bands at 70 k-points, spin-polarised): 98 s on 16 vCPUs (AMD EPYC).", "r²SCAN single point with density of states (20 atoms, 50 k-points, 400-point k-mesh for the density of states, spin-polarised): 37 s on 16 vCPUs (AMD EPYC).", "r²SCAN+SOC single point with density of states (20 atoms, 50 k-points, 400-point k-mesh for the density of states): 1.9 min on 16 vCPUs (AMD EPYC).", "Together these used 3.7 vCPU-hours."]}}